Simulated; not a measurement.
{"formula": "Ni3RhAs8", "space_group": "P2/m", "property": "optical response and colour of a metal", "method": {"name": "r²SCAN", "program": "dft", "known_error": "In our tests on 21 metals, its reflectance near 633 nm missed the measured one by 4 percentage points in the median, but by 19 to 28 in copper, TiN and AuAl₂, and in an earlier test by 38 in VN."}, "notes": ["The spectrum is that of independent particles, without local fields or spin–orbit coupling. The free electrons' damping isn't calculated, but taken as 0.1 eV. The transitions between bands are smeared by 0.1 eV, and their lifetimes, which would smooth peaks and dips, are left out.", "A reflectance is a flat surface's at normal incidence, and the colour is that of its mirror reflection in daylight. They and ε are means over polarisations. The film is free-standing and has that mean ε, and the sunlight is AM1.5G. The sphere is far smaller than the wavelength, and a value for a range is a mean over photon energy.", "The lowest plasmon is taken as the first energy at which ε₁ rises through zero with an ε₂ under 2, or under 5 if that zero is sharp. The strongest peak of energy loss can lie far higher. Over 8 eV ε₁ often grazes zero, so the plasmon can be many eV wide, and another zero could have counted. Its energy hasn't been tested against measurement."], "values": {"unscreened_plasma_energy_of_free_electrons_eV": 3.38, "least_unscreened_plasma_energy_over_polarisations_eV": 2.57, "polarisation_of_plasmon_and_onset": "in the direction in which the crystal conducts best", "lowest_plasmon_eV": 20.57, "interband_onset_eV": null, "reflectance_percent": {"450 nm": 56, "550 nm": 54, "633 nm": 52, "650 nm": 52}, "permittivity_at_633_nm": {"ε1": 11, "ε2": 24}, "interband_ε2": {"0.5 eV": 22, "0.75 eV": 29, "1 eV": 26, "1.25 eV": 25, "1.5 eV": 26, "2 eV": 24, "3 eV": 24, "5 eV": 8.8}, "colour_CIELAB": {"L*": 78, "a*": 0, "b*": -3, "C*": 3}, "sunlight_absorbed_by_an_opaque_piece_percent": 45, "daylight_through_a_10_nm_film_percent": 17, "width_of_hyperbolic_range_eV": 0.0, "absorption_of_a_small_sphere_in_water_um2_per_um3": {"400 to 700 nm": 9.0, "700 to 1350 nm": 3.9}, "mean_interband_ε2_from_800_to_2500_nm": 26}, "structure": {"cell": {"a": 4.848, "b": 3.523, "c": 11.688, "beta": 90.07}, "sites": [["Ni", "1a", 0, 0, 0], ["Ni", "2n", 0.4989, 0.5, 0.7542], ["Rh", "1c", 0, 0, 0.5], ["As", "2m", 0.2043, 0, 0.6904], ["As", "2m", 0.2006, 0, 0.1835], ["As", "2n", 0.2979, 0.5, 0.9366], ["As", "2n", 0.3106, 0.5, 0.4312]], "relaxed_in": "r²SCAN", "starting_structure": "a calculated one, made by putting other elements into a structure from the Materials Project or the Crystallography Open Database and relaxing it with the learned potential PET-OMat"}, "ground_state": {"method": "r²SCAN", "program": "dft", "energy_above_hull_meV_per_atom": 16, "magnetic_order": "none"}, "notes_on_the_results": {"notes": ["The free electrons' plasma energy is 3.38 eV (4.3 along b, 3.1 at 14° from a and 2.6 at 14° from c). The plasmon is given for light polarised in the direction in which the crystal conducts best. That polarisation's ε₁ first rises through zero at 0.83 eV, but with an ε₂ of 31 that is too damped to count as a plasmon. The lowest zero that is sharp, or has little loss, is the plasmon at 20.57 eV.", "Up to 8 eV, the mean ε₂ of the transitions between bands has a local peak of 28 at 0.8 eV. For light polarised in the direction in which the crystal conducts best, the ε₂ of the transitions between bands is already over 1 at 0.3 eV, the lowest energy that is looked at, so no onset is given. A clear window, in which it stays under 1 just above the plasmon, is looked for only where the plasmon lies under 5 eV.", "At 633 nm, depending on the polarisation, the reflectance runs from 51 to 54%, a contrast of 3 points.", "The absorption of a small sphere of it in water has no strong, clear peak between 0.5 and 5 eV, but rises to 65 μm² per μm³ by 5 eV. The sphere's plasmon needs ε₁ near −3.5 and a small ε₂.", "From 2.48 eV to 3.15 eV, ε₁ is negative for one polarisation and positive for another, and that is the widest of several such stretches. But to count as hyperbolic it has to be larger in size than ε₂ in both, and no such range is 0.05 eV wide. Within that stretch it comes nearest at 2.87 eV, where ε is −3.9 + 24i along b and 4.5 + 28i at 17° from c."]}, "run_times": {"this_property": ["r²SCAN single point with independent-particle optics (12 atoms, 300 k-points, 150-point k-mesh for the optics, 178 bands, k·p interpolation between the k-points): 41 s on 16 vCPUs (Intel Xeon)."]}}